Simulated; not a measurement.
{"formula": "Y4BiAs3", "space_group": "P6_3/mmc", "property": "optical response and colour of a metal", "method": {"name": "r²SCAN+rVV10", "program": "dft", "known_error": "In our tests on 21 metals, its reflectance near 633 nm missed the measured one by 4 percentage points in the median, but by 19 to 28 in copper, TiN and AuAl₂, and in an earlier test by 38 in VN."}, "notes": ["The spectrum is that of independent particles, without local fields or spin–orbit coupling. The free electrons' damping isn't calculated, but taken as 0.1 eV. The transitions between bands are smeared by 0.1 eV, and their lifetimes, which would smooth peaks and dips, are left out.", "A reflectance is a flat surface's at normal incidence, and the colour is that of its mirror reflection in daylight. They and ε are means over polarisations. The film is free-standing and has that mean ε, and the sunlight is AM1.5G. The sphere is far smaller than the wavelength, and a value for a range is a mean over photon energy.", "The lowest plasmon is taken as the first energy at which ε₁ rises through zero with an ε₂ under 2, or under 5 if that zero is sharp. The strongest peak of energy loss can lie far higher. Over 8 eV ε₁ often grazes zero, so the plasmon can be many eV wide, and another zero could have counted. Its energy hasn't been tested against measurement."], "structure": {"cell": {"a": 4.157, "c": 27.838}, "sites": [["Y", "4e", 0, 0, 0.1767], ["Y", "4f", "1/3", "2/3", 0.059], ["Bi", "2c", "1/3", "2/3", 0.25], ["As", "2a", 0, 0, 0], ["As", "4f", "1/3", "2/3", 0.6197]], "relaxed_in": "r²SCAN+rVV10", "starting_structure": "a calculated one from the Alexandria database"}, "values": {"unscreened_plasma_energy_of_free_electrons_eV": 2.41, "least_unscreened_plasma_energy_over_polarisations_eV": 0.51, "polarisation_of_plasmon_and_onset": "across c", "lowest_plasmon_eV": 15.99, "interband_onset_eV": null, "reflectance_percent": {"450 nm": 35, "550 nm": 37, "633 nm": 36, "650 nm": 37}, "permittivity_at_633_nm": {"ε1": 7.7, "ε2": 10}, "interband_ε2": {"0.5 eV": 12, "0.75 eV": 10, "1 eV": 9.5, "1.25 eV": 9.3, "1.5 eV": 9.8, "2 eV": 10, "3 eV": 10, "5 eV": 9.3}, "colour_CIELAB": {"L*": 67, "a*": -1, "b*": 2, "C*": 2}, "sunlight_absorbed_by_an_opaque_piece_percent": 61, "daylight_through_a_10_nm_film_percent": 39, "width_of_hyperbolic_range_eV": 0.07, "absorption_of_a_small_sphere_in_water_um2_per_um3": {"400 to 700 nm": 12, "700 to 1350 nm": 6.0}, "mean_interband_ε2_from_800_to_2500_nm": 10}, "ground_state": {"method": "r²SCAN+rVV10", "program": "dft", "energy_above_hull_meV_per_atom": 23, "magnetic_order": "none"}, "notes_on_the_results": {"notes": ["The free electrons' plasma energy is 2.41 eV (2.9 across c and 0.5 along c). The plasmon is given for light polarised across c, where the crystal conducts best. That polarisation's ε₁ first rises through zero at 0.80 eV, but with an ε₂ of 8.6 that is too damped to count as a plasmon. The lowest zero that is sharp, or has little loss, is the plasmon at 15.99 eV.", "Up to 8 eV, the mean ε₂ of the transitions between bands has local peaks of 13 at 0.8 eV, 11 at 1.8 eV and 11 at 3.6 eV. For light polarised across c, the ε₂ of the transitions between bands is already over 1 at 0.3 eV, the lowest energy that is looked at, so no onset is given. A clear window, in which it stays under 1 just above the plasmon, is looked for only where the plasmon lies under 5 eV.", "At 633 nm, depending on the polarisation, it reflects 34% across c and 42% along c, a contrast of 8 points.", "Between 0.5 and 5 eV, a small sphere of it in water absorbs with its most prominent peak at 0.77 eV, where its cross-section for each volume is 6.4 μm² per μm³ and ε is −2.0 + 8.8i for the polarisation that absorbs most. By 5 eV that cross-section has risen further, to 44. The sphere's plasmon needs ε₁ near −3.5 and a small ε₂.", "From 0.3 eV, the lowest energy that is looked at, to 0.37 eV the crystal is hyperbolic: ε₁ is negative for one polarisation and positive for another, and in both larger in size than ε₂. The loss matters least at 0.30 eV, where ε is −56 + 37i across c and 20 + 1.4i along c. Its upper end is set by the negative ε₁, and just beyond it ε is −29 + 29i across c."]}, "run_times": {"this_property": ["r²SCAN+rVV10 single point with independent-particle optics (16 atoms, 242 k-points, 261 bands, k·p interpolation between the k-points): 49 s on 16 vCPUs (AMD EPYC)."]}}